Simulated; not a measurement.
{"material": "amorphous SiO₂/largely crystalline HfO₂ with an oxide layer of 50% Ce and 50% Te", "family": "dipole layers between amorphous silica and largely crystalline hafnia", "design": {"dopant": "Ce", "codopant": "Te", "share": 50}, "added_cations_1e14_per_cm2": {"Ce": 3.63, "Te": 3.63}, "method": "Learned potentials made this structure. NEP89 quenched the two films, and PET-MAD relaxed them, and then, with every mass set to 25 u, melted the middle of the stack at 5000 K, held it at 3200 K for 4.5 ps, cooled it to 1400 K in 9 ps and then to 100 K, and relaxed it. r²SCAN at 500 eV (PAW, Γ point, dipole correction) then relaxed it for up to 12 steps, towards 0.12 eV/Å. Atoms tagged 0 stayed where the potentials put them, and those tagged 2 moved as one body. The undoped stacks' and crystalline oxides' values were calculated beforehand in the DFT code, with the same PAW files. A threshold shift is the vacuum step of a blank, which is the same stack with a layer of HfO₂, less this stack's.", "check_against_measurements": "This method missed its check: for six elements, differences between mean shifts were 0.32 V off, where 0.25 was allowed and predicting no change gives 0.44. That supports a large change's direction, and not its size. The other quantities are unchecked. No measured shift was compared for Ce. No measured shift was compared for Te.", "limits": "There is no silicon channel, gate metal or fixed charge, and the layer was put at the interface by hand. The potentials have no explicit long-range electrostatics. PET-MAD's energies favour large dipoles more than r²SCAN's do, so it probably exaggerates differences between layers. The slab's free faces can set its gap. The melt's height is fixed by an assumed volume for each oxide, which the added thickness mostly repeats.", "note": "This is one small glass. Its step scatters from glass to glass by 0.6 to 1.2 V, depending on the layer, so only the mean of many is a prediction. A state's shares are as the DFT code divides it among the atoms, and another division would give other shares.", "zero_of_the_shifts": "The blank only adds HfO₂ to HfO₂, which should shift nothing, yet its vacuum step lies 0.26 ± 0.05 V from that of the stack with no layer, for an unknown cause. So the zero of these shifts is unsure by about that much, and those from the blank were mostly more negative than the measured ones.", "threshold_shift_of_all_cells_V": {"mean": -0.607, "standard_error": 0.07, "cells": 121, "mean_from_the_stack_with_no_layer": -0.352}, "r2SCAN": {"vacuum_step_hafnia_less_silica_eV": -1.479, "slab_gap_eV": 1.481, "highest_filled_state_shares": {"O": 0.7, "Si": 0.0, "Hf": 0.01, "Te": 0.01, "Ce": 0.28}, "lowest_empty_state_shares": {"O": 0.04, "Si": 0.0, "Hf": 0.0, "Te": 0.0, "Ce": 0.96}, "threshold_shift_V": -0.165, "largest_force_left_eV_per_angstrom": 0.119, "dopants": {"Ce": {"effective_coordination_number": 4.22, "oxygen_bond_angstrom": 2.139, "share_of_its_oxygens_on_Si": 0.29, "share_of_its_oxygens_on_Hf": 0.35}, "Te": {"effective_coordination_number": 3.33, "oxygen_bond_angstrom": 1.928, "share_of_its_oxygens_on_Si": 0.15, "share_of_its_oxygens_on_Hf": 0.46}}, "Si_O_Si_bridges": 44, "oxygens_on_one_Si": 8, "O_O_bonds": 0}, "structure_from_the_learned_potentials": {"cell_angstrom": [10.5, 10.5, 30.0], "elements": "O O O O O O Si Si Si O O O Si O Si Si Si Si O O O O O Si O O O Si O O Si O O O Si O O O Si O O Si O O O O O Si Si O Si O O O O O Si O O Si O Si O Si Si Si O O Si O O O O Hf Hf O Hf Hf O O Hf O O O Hf O O O O O O O Hf O Hf O O O O O Hf Hf O O O Hf Hf Hf O Hf O Hf O O O Hf O Hf O O O O O Hf O O O O O Hf O O Hf O Hf O O O Hf O O Hf Hf O O O O O O O O Te O O O Ce O O Te Te Ce Ce O O Te O Ce O", "tags": "110011000000110100011000011101011011011011000001000010111000010101010111122221121222212121222121212221222112111121121212212111122212111111112212111111111111111111111111", "positions_angstrom": [[0.55, 5.206, 12.507], [3.809, 5.286, 10.857], [2.245, 6.961, 6.091], [9.739, 0.756, 5.305], [1.051, 1.142, 11.248], [7.376, 10.342, 9.952], [4.377, 3.445, 6.873], [8.325, 4.834, 6.653], [2.793, 5.748, 7.02], [3.972, 4.904, 6.24], [1.731, 2.239, 8.943], [9.006, 8.667, 5.632], [2.042, 8.787, 13.508], [3.265, 9.3, 12.558], [6.05, 4.673, 8.881], [8.383, 0.881, 10.671], [5.438, 9.182, 6.709], [8.047, 7.608, 6.43], [8.058, 1.578, 7.076], [5.495, 7.008, 20.906], [3.998, 7.859, 10.526], [2.16, 9.079, 7.842], [0.265, 2.458, 6.881], [9.608, 6.411, 8.664], [4.755, 3.789, 8.433], [7.016, 3.887, 9.881], [3.523, 3.554, 12.807], [0.317, 10.184, 11.414], [3.973, 8.956, 6.034], [8.607, 4.343, 11.957], [6.451, 1.424, 6.953], [9.521, 1.571, 9.7], [2.584, 2.318, 14.789], [10.213, 9.863, 7.512], [10.03, 4.854, 11.33], [0.263, 3.676, 10.492], [1.187, 9.284, 5.434], [5.689, 6.149, 9.404], [3.987, 2.472, 13.989], [9.506, 5.06, 7.766], [9.606, 6.017, 10.239], [4.46, 4.783, 12.268], [5.422, 9.258, 8.352], [1.712, 4.614, 7.491], [3.032, 2.526, 6.759], [6.487, 8.022, 6.303], [5.645, 2.652, 6.241], [4.138, 6.47, 9.757], [9.346, 2.083, 6.215], [3.34, 6.514, 8.332], [2.411, 8.58, 6.306], [6.914, 4.845, 7.5], [9.032, 6.771, 17.159], [8.411, 7.38, 8.038], [0.554, 9.419, 10.001], [9.237, 10.473, 11.711], [0.535, 2.159, 10.078], [0.404, 7.352, 8.435], [8.251, 6.157, 5.716], [1.647, 2.975, 7.514], [6.047, 0.08, 6.15], [4.466, 9.05, 11.508], [5.942, 1.275, 8.486], [7.28, 3.598, 11.442], [10.173, 9.781, 5.891], [5.857, 10.432, 9.376], [8.738, 3.546, 5.731], [4.776, 10.358, 10.573], [0.667, 8.96, 8.456], [8.907, 9.408, 16.791], [4.234, 5.856, 13.462], [5.983, 4.206, 12.212], [5.254, 1.838, 17.616], [1.95, 4.578, 23.163], [8.947, 4.572, 23.169], [0.198, 0.436, 22.871], [0.204, 7.161, 24.264], [7.085, 8.105, 20.584], [5.511, 9.592, 20.917], [7.201, 5.687, 22.884], [8.788, 0.421, 19.375], [7.201, 0.438, 22.878], [5.453, 6.018, 24.695], [0.183, 3.158, 22.68], [3.7, 1.908, 24.264], [8.877, 7.134, 20.774], [1.948, 0.768, 24.681], [0.175, 10.02, 19.176], [5.447, 3.206, 24.649], [1.959, 9.275, 20.984], [1.958, 8.461, 24.627], [3.717, 8.41, 22.676], [0.195, 1.91, 24.263], [2.069, 9.571, 14.937], [3.708, 7.163, 24.264], [4.511, 8.273, 14.825], [8.954, 8.458, 24.641], [4.32, 0.336, 15.523], [1.954, 6.021, 24.687], [1.942, 3.208, 24.63], [5.454, 9.823, 23.16], [0.047, 8.422, 20.554], [8.95, 0.763, 24.689], [3.703, 0.438, 22.869], [5.458, 8.46, 24.639], [7.309, 3.22, 20.473], [5.434, 0.177, 18.933], [5.453, 4.572, 23.172], [3.155, 6.677, 19.439], [3.586, 3.128, 20.48], [1.986, 4.388, 21.034], [7.197, 8.126, 17.206], [5.445, 0.763, 24.687], [3.706, 9.417, 19.029], [0.333, 6.918, 19.32], [7.198, 1.909, 24.271], [5.556, 9.341, 17.233], [8.949, 9.822, 23.162], [8.003, 3.899, 15.478], [8.956, 6.016, 24.693], [3.708, 3.159, 22.683], [8.891, 9.662, 21.032], [3.705, 5.685, 22.879], [2.163, 0.26, 19.366], [1.846, 7.231, 13.874], [5.432, 3.894, 20.908], [9.206, 2.008, 20.456], [8.941, 3.206, 24.647], [7.196, 3.156, 22.686], [1.952, 9.827, 23.156], [6.909, 1.399, 19.73], [0.2, 5.684, 22.878], [3.904, 8.104, 20.594], [2.446, 0.862, 17.464], [0.232, 3.352, 20.547], [8.94, 4.499, 21.011], [3.991, 1.239, 19.991], [0.063, 5.397, 15.326], [3.419, 2.544, 16.726], [7.638, 4.181, 18.752], [0.198, 8.409, 22.678], [7.206, 7.163, 24.271], [8.988, 5.828, 19.168], [7.207, 8.407, 22.681], [3.267, 3.601, 18.561], [1.603, 1.913, 20.323], [1.393, 7.272, 16.807], [7.554, 0.936, 15.222], [4.909, 3.077, 15.245], [8.846, 1.508, 17.535], [0.744, 9.327, 12.693], [5.921, 6.925, 14.543], [5.795, 8.823, 12.415], [7.158, 8.412, 15.021], [7.237, 6.948, 18.846], [1.961, 5.556, 18.252], [0.05, 4.384, 18.837], [7.308, 9.492, 18.948], [10.322, 7.2, 15.785], [9.241, 0.547, 15.953], [1.899, 5.059, 14.202], [5.921, 10.272, 14.078], [4.858, 1.366, 13.2], [7.519, 1.981, 11.53], [3.499, 9.334, 16.297], [6.051, 6.457, 16.368], [6.881, 3.173, 16.692], [2.575, 4.497, 16.275]]}, "structure_after_r2SCAN": {"cell_angstrom": [10.5, 10.5, 30.0], "elements": "O O O O O O Si Si Si O O O Si O Si Si Si Si O O O O O Si O O O Si O O Si O O O Si O O O Si O O Si O O O O O Si Si O Si O O O O O Si O O Si O Si O Si Si Si O O Si O O O O Hf Hf O Hf Hf O O Hf O O O Hf O O O O O O O Hf O Hf O O O O O Hf Hf O O O Hf Hf Hf O Hf O Hf O O O Hf O Hf O O O O O Hf O O O O O Hf O O Hf O Hf O O O Hf O O Hf Hf O O O O O O O O Te O O O Ce O O Te Te Ce Ce O O Te O Ce O", "tags": "110011000000110100011000011101011011011011000001000010111000010101010111122221121222212121222121212221222112111121121212212111122212111111112212111111111111111111111111", "positions_angstrom": [[0.457, 5.321, 12.532], [3.818, 5.387, 10.866], [2.245, 6.961, 6.091], [9.739, 0.756, 5.305], [1.031, 1.158, 11.252], [7.392, 10.35, 9.923], [4.377, 3.445, 6.873], [8.325, 4.834, 6.653], [2.793, 5.748, 7.02], [3.972, 4.904, 6.24], [1.731, 2.239, 8.943], [9.006, 8.667, 5.632], [1.987, 8.868, 13.45], [3.13, 9.356, 12.403], [6.05, 4.673, 8.881], [8.361, 0.921, 10.651], [5.438, 9.182, 6.709], [8.047, 7.608, 6.43], [8.058, 1.578, 7.076], [5.338, 7.4, 20.796], [4.087, 7.929, 10.481], [2.16, 9.079, 7.842], [0.265, 2.458, 6.881], [9.608, 6.411, 8.664], [4.755, 3.789, 8.433], [7.016, 3.883, 9.872], [3.468, 3.748, 12.79], [0.276, 10.209, 11.399], [3.973, 8.956, 6.034], [8.611, 4.296, 11.938], [6.451, 1.424, 6.953], [9.502, 1.656, 9.715], [2.446, 2.606, 14.76], [10.213, 9.863, 7.512], [10.013, 4.875, 11.33], [0.329, 3.715, 10.535], [1.187, 9.284, 5.434], [5.708, 6.156, 9.39], [3.861, 2.635, 13.959], [9.506, 5.06, 7.766], [9.575, 6.018, 10.232], [4.489, 4.905, 12.267], [5.422, 9.258, 8.352], [1.712, 4.614, 7.491], [3.032, 2.526, 6.759], [6.487, 8.022, 6.303], [5.645, 2.652, 6.241], [4.167, 6.526, 9.735], [9.346, 2.083, 6.215], [3.34, 6.514, 8.332], [2.411, 8.58, 6.306], [6.914, 4.845, 7.5], [8.922, 7.053, 17.064], [8.411, 7.38, 8.038], [0.53, 9.441, 9.99], [9.206, 10.522, 11.694], [0.54, 2.195, 10.09], [0.404, 7.352, 8.435], [8.251, 6.157, 5.716], [1.647, 2.975, 7.514], [6.047, 0.08, 6.15], [4.43, 9.137, 11.491], [5.942, 1.275, 8.486], [7.258, 3.6, 11.433], [10.173, 9.781, 5.891], [5.867, 10.436, 9.365], [8.738, 3.546, 5.731], [4.791, 10.43, 10.563], [0.667, 8.96, 8.456], [8.838, 9.696, 16.654], [4.349, 6.013, 13.446], [5.974, 4.243, 12.197], [5.095, 2.139, 17.544], [1.798, 4.947, 23.075], [8.796, 4.941, 23.081], [0.047, 0.806, 22.783], [0.052, 7.531, 24.176], [6.94, 8.475, 20.489], [5.368, 9.97, 20.807], [7.05, 6.056, 22.796], [8.648, 0.778, 19.306], [7.05, 0.807, 22.79], [5.301, 6.387, 24.607], [0.031, 3.528, 22.592], [3.548, 2.278, 24.176], [8.725, 7.5, 20.7], [1.797, 1.138, 24.593], [0.024, 10.362, 19.102], [5.295, 3.575, 24.56], [1.815, 9.632, 20.902], [1.807, 8.831, 24.539], [3.566, 8.78, 22.588], [0.043, 2.279, 24.175], [2.042, 9.704, 14.84], [3.556, 7.533, 24.175], [4.434, 8.467, 14.716], [8.802, 8.828, 24.553], [4.151, 0.533, 15.53], [1.802, 6.391, 24.599], [1.79, 3.578, 24.542], [5.302, 10.193, 23.071], [-0.096, 8.776, 20.467], [8.798, 1.133, 24.601], [3.551, 0.807, 22.781], [5.306, 8.829, 24.551], [7.165, 3.568, 20.381], [5.294, 0.527, 18.835], [5.301, 4.942, 23.084], [2.986, 7.07, 19.354], [3.442, 3.471, 20.419], [1.832, 4.76, 20.944], [7.126, 8.425, 17.108], [5.293, 1.132, 24.599], [3.546, 9.806, 18.9], [0.191, 7.245, 19.271], [7.046, 2.279, 24.183], [5.432, 9.564, 17.138], [8.797, 10.192, 23.074], [7.814, 4.281, 15.32], [8.805, 6.385, 24.605], [3.556, 3.528, 22.595], [8.737, 10.022, 20.949], [3.554, 6.055, 22.791], [2.002, 0.645, 19.271], [1.86, 7.32, 13.859], [5.292, 4.243, 20.827], [9.057, 2.367, 20.382], [8.789, 3.576, 24.559], [7.044, 3.526, 22.598], [1.8, 10.197, 23.068], [6.774, 1.761, 19.609], [0.048, 6.054, 22.79], [3.742, 8.496, 20.493], [2.14, 1.4, 17.457], [0.094, 3.698, 20.476], [8.796, 4.865, 20.922], [3.852, 1.593, 19.908], [0.089, 5.57, 15.448], [3.304, 2.858, 16.72], [7.501, 4.517, 18.666], [0.046, 8.778, 22.59], [7.054, 7.533, 24.182], [8.85, 6.168, 19.113], [7.056, 8.777, 22.593], [3.149, 3.99, 18.516], [1.471, 2.264, 20.302], [1.229, 7.632, 16.772], [7.497, 1.239, 15.153], [4.834, 3.219, 15.154], [8.773, 1.803, 17.435], [0.636, 9.334, 12.684], [5.932, 7.206, 14.362], [5.705, 8.958, 12.489], [7.056, 8.788, 14.914], [7.117, 7.29, 18.76], [1.808, 5.89, 18.18], [-0.076, 4.714, 18.754], [7.192, 9.847, 18.826], [10.232, 7.381, 15.694], [9.187, 0.841, 15.87], [1.862, 5.164, 14.189], [5.841, 10.55, 14.108], [4.628, 1.47, 13.142], [7.449, 1.976, 11.526], [3.475, 9.412, 16.185], [6.01, 6.782, 16.196], [6.809, 3.496, 16.594], [2.608, 4.822, 16.213]]}, "run_times": ["melt and quench of 2 cells with the learned potential PET-MAD, 64 runs (168 atoms): 3,313 to 7,117 s each on 4 vCPUs (AMD EPYC).", "r²SCAN relaxation, 127 runs (168 atoms): 425 to 18,325 s each on 16 vCPUs (AMD EPYC, Intel Xeon).", "HSE06 single point, 4 runs (168 atoms): 764 to 3,109 s each on 16 vCPUs (AMD EPYC, Intel Xeon)."]}